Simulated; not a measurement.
{"formula": "RbF", "space_group": "Fm-3m", "property": "relaxed structure and ground state", "method": {"name": "vdW-DF2", "program": "VASP 6.6.1", "in_general": "The crystal is relaxed with density functional theory in VASP, a plane-wave PAW code, using vdW-DF2, a nonlocal van der Waals functional, with spin. DFT starts from a learned potential's guess (PET-MAD or PET-OMat) where that lies near the starting structure, and from the starting structure too where the guess goes far. A few collinear magnetic orders are tried wherever a moment survives, and the relaxation keeps the starting symmetry unless such an order lowers it. All this is at 0 K, for perfectly ordered crystals, without zero-point energy, spin–orbit coupling or a Hubbard U. VASP gives the energies, forces and stresses, and our own optimiser moves the atoms and the cell, with the stress corrected for the finite cutoff."}, "values": {"volume_Å3_per_atom": 23.54, "density_g_per_cm3": 3.69, "formation_energy_eV_per_atom": -2.948, "band_gap_eV": 5.27, "least_direct_gap_eV": 5.33, "magnetic_order": "none"}, "structure": {"cell": {"a": 5.732}, "sites": [["Rb", "4a", 0, 0, 0], ["F", "4b", 0.5, 0.5, 0.5]], "relaxed_in": "vdW-DF2", "starting_structure": "a measured one from the Crystallography Open Database", "before_relaxation": {"space_group": "Fm-3m", "cell": {"a": 5.64}, "sites": [["Rb", "4a", 0, 0, 0], ["F", "4b", 0.5, 0.5, 0.5]]}}, "measured": ["Measured at an unlisted temperature: a = 5.640 Å (Wyckoff, Crystal Structures, volume 1, 1963; COD 9008708). The relaxed volume is 5.0% larger."], "notes_on_the_results": {"notes": ["Relaxed RbF: space group Fm-3m, 2 atoms in the primitive cell, 23.54 Å³ per atom, 3.69 g/cm³", "Neighbours: Rb has 6 F at 2.87 Å [RbF₆ octahedron]. F has 6 Rb at 2.87 Å.", "Formation energy: −2.948 eV per atom, from bcc Rb (space group Im-3m) and F₂ molecules.", "Magnetism: no moments survive from a start with parallel spins.", "Band gap (vdW-DF2): 5.27 eV, indirect, from X to Γ. The least direct gap is 5.33 eV, at Γ."]}, "run_times": {"this_calculation": ["VASP, vdW-DF2 single point, 2 runs (2 atoms): 15 s (432 k-points) and 16 s (5×5×5 k-mesh, spin-polarised, light settings) on 16 vCPUs (AMD EPYC).", "The learned potential PET-OMat, finite-difference Hessian to precondition DFT's relaxation (2 atoms): 9 s on 4 vCPUs (AMD EPYC).", "VASP, vdW-DF2 relaxation (2 atoms, 5×5×5 k-mesh, 3 steps): 24 s on 16 vCPUs (AMD EPYC).", "VASP, vdW-DF2 single point with band energies (2 atoms, 6×6×6 k-mesh, bands at 56 k-points): 25 s on 16 vCPUs (AMD EPYC).", "Together these used 22 vCPU-minutes."]}}